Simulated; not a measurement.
{"formula": "Cu3PS4", "space_group": "Pmn2_1", "property": "the gap and the moments in a hybrid functional", "method": {"name": "a hybrid functional, starting from the crystal as relaxed in r²SCAN", "program": "dft", "settings": {"hybrid": "r2SCANh"}, "run_in": "r²SCANh", "as_run": ["The DFT code calculated the crystal as relaxed in r²SCAN, with no atom moved, in r²SCANh, which has 10% exact exchange at every range, with the rest of exchange and correlation from r²SCAN."], "in_general": "Bands and any moments are made self-consistent in the hybrid from the ground state's magnetic order, with atoms held and without spin–orbit coupling. The less a crystal screens, the more exact exchange it needs. In our tests against 125 nonmagnetic solids' measured gaps, HSE06 was mostly nearer where PBE0 gave under 5 eV, which averaged 0.5 too wide. PBE0 was nearer above. Beyond 6.5 eV both fell short. The DFT code gives the levels and the moments, and our own scripts find the band edges among them."}, "notes": ["The DFT code calculated the crystal as relaxed in r²SCAN, with no atom moved, in r²SCANh, which has 10% exact exchange at every range, with the rest of exchange and correlation from r²SCAN."], "values": {"band_gap_by_r²SCANh_in_eV": 2.07}, "structure": {"cell": {"a": 7.22, "b": 6.291, "c": 6.038}, "sites": [["Cu", "2a", 0, 0.1514, 0], ["Cu", "4b", 0.2471, 0.3248, 0.4924], ["P", "2a", 0, 0.8256, 0.5027], ["S", "2a", 0, 0.1355, 0.6231], ["S", "2a", 0, 0.8213, 0.158], ["S", "4b", 0.2372, 0.668, 0.6183]], "relaxed_in": "r²SCAN", "starting_structure": "a measured one from the Crystallography Open Database"}, "notes_on_the_results": {"notes": ["Band gap (r²SCANh): 2.07 eV, indirect, from Γ to a point near k = (0, 0, 0.4). The least direct gap is 2.15 eV, at Γ. r²SCAN's own gap is 1.39 eV, from the zone-boundary point k = (0, 0.5, 0) to a point near k = (0, 0, 0.4), and its least direct gap is 1.45 eV. Here k is in the reciprocal axes of the conventional cell."]}, "run_times": {"this_calculation": ["r²SCANh single point with band energies (16 atoms, 54 k-points, bands at 6 k-points): 93 s on 16 vCPUs (AMD EPYC)."]}}